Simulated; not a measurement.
{"step": "MoCp(CO)2(NO)* + H* → Mo(CO)2(NO)* + CpH*", "covered_by": "H*, 20 in the cell, or 11.4 a nm²", "abbreviations": {"CpH": "cyclopentadiene, C5H6", "Cp": "cyclopentadienyl, C5H5"}, "face": "Mo(110)", "about": "Part of a network of reactions for the thermal atomic layer deposition of Mo on itself. The slab was cut from the crystal at rev-vdW-DF2's lattice (a = 3.149 Å), and is 6.7 Å thick, with its lowest 50% of atoms held. In rev-vdW-DF2's tests of this slab with Cl, CO and an adatom, a finer k-mesh than the energies' moved an energy of adsorption by up to 0.03 eV (1.5%), a wider cell (where the site was the same) by 0.02 eV (0.8%), and more held layers by 0.02 eV (0.9%), where the percentages are of those energies' mean size. ", "method": "Plane-wave PAW DFT in our DFT code. rev-vdW-DF2 made the structures and vibrations, from starts that learned potentials proposed, and r²SCAN+rVV10, optB88-vdW and RPBE are single points on those structures. optB88-vdW is close kin to rev-vdW-DF2, so their agreement shows little. RPBE has no dispersion, so it binds large fragments too weakly, to the slab and to each other. A star marks what is adsorbed. Energies are electronic, with no zero-point energy unless they say so. PET-MAD ran with D3 dispersion. The slab is Mo100, with its lowest 50 atoms held, in a cell of 1.75 nm² by 27.5 Å, with a dipole correction. Its k-mesh is 2×2 shifted for structures and 3×3 for energies, which are extrapolated from a Gaussian smearing of 0.2 eV. Each energy had a search for lower electronic states. rev-vdW-DF2's also tested for a magnet, and the other methods have spin only where it found one. In a bond or a structure the slab's atoms are marked (s) and the layer's (l), and z is from the slab's highest atom under the layer alone. Atoms count as bonded within 1.22 times the sum of their covalent radii plus 0.1 Å, and hollows of different stacking aren't told apart. Wavenumbers are with the slab held still, so by the reduced mass the stretch of a bond to one of its atoms is too low, by up to about half where that atom is much the lighter. The layer is held still too, so the stretch of a heavy atom's bond to one of its light atoms can be several times too low. The layer's copies are spectators, and whatever the equation names is added to them. Every structure has that same count, which stay whole on the slab but are arranged anew, and its energy is taken against the layer alone, as its own search arranged it, which needn't be the lowest way. What is added can squeeze the spectators into the rest of a small cell, which can cost more than on a wide face at this coverage. Only a metal atom that is added, bare or in a complex, may bond to spectators, and not if one of its ligands is their like. Any other bond to one counts as another species, and so as another step. Whether such a layer would form, or last at a process's temperature, isn't tested here. Each reactant and product is at its lowest found, in a cell of its own with the whole layer. But MoCp(CO)2(NO)* was sought by landing the free molecule, so a lower form may lie behind a barrier. A path may pass through such a form, and the values still count from the given one.", "the_layer_alone_in_rev-vdW-DF2": {"copies_by_their_bonds": {"H to 3 Mo": 20}}, "search": "The learned potential PET-MAD began 64 scans, and refined the lowest. DFT tried 2 of its lowest paths, and a lower one may exist. Moves between sites, of the spectators too, are taken to be faster than the step.", "known_errors": ["Against 15 barriers of small molecules on Ru, Rh, Ir and NiAl, derived from measurements (three are those of functionals that match molecular beams, one of them RPBE), the mean absolute error was 0.41 eV (46% of the mean size) in rev-vdW-DF2, 0.50 (55%) in r²SCAN+rVV10, 0.35 (39%) in optB88-vdW and 0.16 (18%) in RPBE. On average rev-vdW-DF2 put the 7 from the gas 0.56 eV (77%) too low, the 5 splittings on the surface 0.29 eV (31%) too low and the 3 recombinations 0.28 eV (22%) too high. In rev-vdW-DF2, 29 differences between them of over 0.2 eV (0.87 on average) were 58% off, and 86% had the right sign. So rev-vdW-DF2 missed our pass mark (0.2 eV and 25%, with differences under 50% off and 85% right in sign). RPBE met it. Trends between faces are barely tested. No measured case had a halogen, a precursor or a large ligand, or was on Mo or a silicide.", "In all 26 whole reactions that were checked against tabulated enthalpies (of metal halides, carbonyls and RuO₄), all four methods put the way from the gaseous precursor to the film too far uphill, by a mean 1.6 to 1.9 eV a molecule (47% to 57% of the mean size). Their spread doesn't show this error, and how it's shared among the steps is unknown.", "That check is of clean faces. Among spectators only two values were checked, water's binding among O on Ru and CO's barrier to burning among O on Rh (with 0.44 of a layer, against the measured 0.5), and the mean absolute error was 0.18 eV (20% of the mean size) in rev-vdW-DF2, 0.33 (37%) in r²SCAN+rVV10, 0.18 (21%) in optB88-vdW and 0.27 (30%) in RPBE. These are too few for a pass.", "A lower arrangement may exist. A fragment that is no step's reactant has seldom had such a start.", "Of 161 random states and tops on covered faces, a search twice as long from another seed found one lower by over 0.1 eV for 29 (18%), by 1.12 eV at most, and only a higher one for 25. It found one for 1 of the 2 that had none.", "In 14 random cases with no spin in the narrower cells, VASP's r²SCAN+rVV10 gave the saddles' heights over their two ends within 0.008 eV of this program's on average (1.0% of their mean size), and 0.04 eV at worst."], "outcome": "On the lowest proposed path DFT couldn't converge this step's saddle, so the barrier is only an estimate, which may be too high or too low. The top is no stationary point: DFT relaxed it with its reacting coordinates held where PET-MAD's path was highest, and with springs on any other bond within the adsorbate that was about to part. Its distances from the slab were held too, as a first relaxation slid away from that point or was otherwise unsound. ", "in_rev-vdW-DF2": {"apart": {"MoCp(CO)2(NO)*": "Mo to 3 Mo; C to 3 Mo (×2); O to 2 Mo (×2); O to 1 Mo; N to 3 Mo", "H*": "H to 3 Mo"}, "at_the_top": {"bonds_to_the_slab_Å": {"Mo1–Mo(s)": [2.51, 2.64, 2.66, 3.15], "C12–Mo(s)": [2.27, 2.27, 2.41], "O13–Mo(s)": [2.13, 2.42], "C14–Mo(s)": [2.15, 2.21, 2.22], "O15–Mo(s)": [2.16, 2.41], "N16–Mo(s)": [2.04, 2.21], "O17–Mo(s)": [2.12, 2.22]}, "own_bonds_Å": {"C2–C4": 1.35, "C4–C6": 1.5, "C6–C8": 1.5, "C2–C10": 1.46, "C8–C10": 1.36, "Mo1–C12": 2.07, "C12–O13": 1.32, "Mo1–C14": 2.09, "C14–O15": 1.35, "Mo1–N16": 2.08, "N16–O17": 1.41}, "bader_charge_e": -2.79, "bader_charges_e": {"Mo1": 0.96, "C2": -0.03, "C4": -0.04, "C6": 0.02, "C8": -0.06, "C10": -0.05, "C12": -0.12, "O13": -1.08, "C14": -0.23, "O15": -1.04, "N16": -0.66, "O17": -0.66}, "work_function_eV": {"the_layer_alone": 4.84, "with_it": 4.79}, "wavenumbers_cm-1": "119i 49i 35 40 60 73 104 131 154 188 189 204 207 264 296 309 338 365 393 404 429 445 448 494 516 542 648 683 781 793 795 855 910 913 917 929 1003 1028 1044 1074 1095 1163 1199 1275 1308 1365 1482 1568 2931 3096 3111 3128 3134 3215", "to_the_nearest_spectators_Å": ["H18–H(l) 2.37", "O13–H(l) 2.49", "H18–H(l) 2.52"], "structure_Å": "Mo1 0.00 0.00 1.85; C2 1.74 -3.39 4.90; H3 1.04 -4.14 5.27; C4 2.84 -3.62 4.15; H5 3.19 -4.58 3.78; C6 3.50 -2.31 3.82; H7 4.56 -2.28 4.12; C8 2.66 -1.31 4.55; H9 2.87 -0.24 4.57; C10 1.63 -1.95 5.16; H11 0.85 -1.49 5.76; C12 0.33 -2.02 1.53; O13 0.72 -3.25 1.80; C14 1.97 0.53 1.37; O15 3.26 0.45 1.78; N16 -0.75 1.94 1.67; O17 0.08 3.08 1.71; H18 3.50 -2.12 2.76; Mo(s) -2.05 1.65 0.13; Mo(s) -1.26 -1.09 -0.02; Mo(s) 0.73 1.78 0.04; Mo(s) 1.52 -0.98 -0.10; Mo(s) -0.34 -3.53 -0.02; Mo(s) 2.39 -3.54 0.07; Mo(s) 3.30 1.62 -0.03; Mo(s) 4.23 -0.91 0.06; Mo(s) -0.36 4.24 -0.01; H(l) 3.75 -3.95 1.28; H(l) 1.92 -5.27 0.97; H(l) 5.39 -1.98 1.11"}}, "notes": ["Some of the clean face's values are from a cell of another width.", "The clean face's top is no saddle."], "doubts": ["Some of these results are doubtful; see the notes after them."], "notes_on_the_results": {"doubts": ["In rev-vdW-DF2 2 of 4 starts of MoCp(CO)2(NO)* didn't stay as they were. The lowest of those became MoCpN(CO)2* + O*, 3.44 eV below the given state, which may be short-lived.", "In rev-vdW-DF2 2 of 4 starts of MoCp(CO)2(NO)* on the clean face didn't stay as they were. The lowest of those became MoCpN(CO)2* + O*, 3.82 eV below the given state, which may be short-lived.", "On PET-MAD 39 of 112 starts of MoCp(CO)2(NO)* on the clean face broke up, so it may split as it lands. Its state is only the lowest that stayed whole."]}, "run_times": ["a search for a fragment's layers with the learned potential PET-MAD (142 atoms): 2,122 s on 16 vCPUs (AMD EPYC).", "anneals by molecular dynamics, and relaxations with a learned potential, and not DFT (120 atoms): 104 s on one shared H100.", "relaxations with a learned potential, and not DFT (120 atoms): 1 s on one shared H100.", "rev-vdW-DF2 relaxation of a slab in our DFT code, 4 runs (120 atoms): 72 to 83 s each on 16 vCPUs (AMD EPYC).", "rev-vdW-DF2 single point on a slab in our DFT code, with a search for lower electronic states, 3 runs (120 atoms): 57 to 734 s each on 16 vCPUs (AMD EPYC).", "a search for a fragment's poses with the learned potential PET-MAD (117 atoms): 1,291 s on 16 vCPUs (AMD EPYC).", "a search for a step's saddles with the learned potential PET-MAD, 2 runs (118 to 138 atoms): 5,459 to 6,628 s each on 16 vCPUs (AMD EPYC, Intel Xeon).", "a search for a fragment's poses among spectators with the learned potential PET-MAD (137 atoms): 1,432 s on 16 vCPUs (AMD EPYC).", "rev-vdW-DF2 search for a saddle and its ends in our DFT code, with the learned potential PET-MAD choosing the steps (138 atoms): 11,837 s on 16 vCPUs (Intel Xeon).", "r²SCAN+rVV10 single point on a slab in our DFT code, with a search for lower electronic states, 2 runs (120 to 138 atoms): 262 to 557 s each on 16 vCPUs (AMD EPYC).", "optB88-vdW single point on a slab in our DFT code, with a search for lower electronic states, 2 runs (120 to 138 atoms): 132 to 141 s each on 16 vCPUs (AMD EPYC).", "RPBE single point on a slab in our DFT code, with a search for lower electronic states, 2 runs (120 to 138 atoms): 77 to 199 s each on 16 vCPUs (AMD EPYC).", "rev-vdW-DF2 relaxation of a held top in our DFT code, with the learned potential PET-MAD choosing the steps (138 atoms): 1,244 s on 16 vCPUs (Intel Xeon).", "a run of our DFT code that needed more memory (138 atoms): 371 s on 16 vCPUs (AMD EPYC).", "rev-vdW-DF2 single point on a slab in our DFT code, with a search for lower electronic states (138 atoms): 505 s on 32 vCPUs (AMD EPYC).", "rev-vdW-DF2 force constants of an adsorbate by finite differences in our DFT code, 3 runs (138 atoms): 1,693 to 5,730 s each on 16 vCPUs (AMD EPYC, Intel Xeon)."]}